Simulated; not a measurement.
{"formula": "Sc5Co4Zn", "space_group": "P4/mmm", "property": "magnetic moments under pressure", "method": {"name": "r²SCAN, from cells of slightly less and more volume with the shape and atoms relaxed, at 0 K", "program": "dft", "known_error": "In our tests of r²SCAN on three strongly magnetic metals, the net moment's fall with pressure was within 12% of the measured one in two of them, but three times too small in YFe₂, and in 29 crystals whose d ln m/d ln V was 1 or more, another meta-GGA found no magnetic order in half, and typically differed by a factor of two in the rest."}, "notes": ["The remaining notes are on the crystal's structure and ground state.", "r²SCAN puts the magnetic metals Cr, Fe and Co too low in energy beside many of their compounds, so one that has been made can seem unstable, most of all where that element is among its competing phases.", "r²SCAN can give a metal moments that are too large, or that the real one lacks, and can choose the wrong order."], "structure": {"cell": {"a": 3.167, "c": 16.107}, "sites": [["Sc", "1a", 0, 0, 0], ["Sc", "2g", 0, 0, 0.193], ["Sc", "2g", 0, 0, 0.3856], ["Co", "2h", 0.5, 0.5, 0.0973], ["Co", "2h", 0.5, 0.5, 0.2938], ["Zn", "1d", 0.5, 0.5, 0.5]], "relaxed_in": "r²SCAN", "starting_structure": "a calculated one from the Open Quantum Materials Database"}, "values": {"log_moment_slope_with_log_volume": 1.8, "hydrostatic_bulk_modulus_GPa": 93.0}, "ground_state": {"method": "r²SCAN", "program": "dft", "energy_above_hull_meV_per_atom": 4, "magnetic_order": "antiferromagnetic"}, "notes_on_the_results": {"notes": ["With 2% less and more volume (steps of 0.02 in ln V), and the shape and atoms relaxed, in the same magnetic order, the pressure changes by +1.94 and −1.78 GPa, which is a bulk modulus of 93.0 GPa. Each 1% of volume changes a by 0.31% and c by 0.37%.", "The integral of the spin density's size, which is 0.88 μB per atom, changes by −3.65% when squeezed and by +3.55% when stretched, so d ln m/d ln V is 1.80."]}, "run_times": {"this_property": ["r²SCAN relaxation in a fixed cell, 5 runs (20 atoms, 256 k-points, spin-polarised): from 28 s (1 step) to 77 s (4 steps) on 16 vCPUs (AMD EPYC), summing to 4.0 min."]}}